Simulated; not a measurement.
{"material": "A free film of polar orthorhombic (Pca2₁) Hf0.5Zr0.5O2 with (001) faces, 4 layers of cations thick, at its crystal's own lattice, with 2 × (H2O taken up) on each face of the cell, with 1 × (H⁺ taken off on the polarisation's positive face and H⁺ added on its negative one) in the cell", "series": ["A free film of polar orthorhombic (Pca2₁) Hf0.5Zr0.5O2 with (001) faces, at its crystal's own lattice, with 2 × (H2O taken up) on each face of the cell, with 1 × (H⁺ taken off on the polarisation's positive face and H⁺ added on its negative one) in the cell. What changes is the thickness.", "A free film of a compound in the phase polar orthorhombic (Pca2₁) with (001) faces, 4 layers of cations thick, at its crystal's own lattice, with 2 × (H2O taken up) on each face of the cell, with 1 × (H⁺ taken off on the polarisation's positive face and H⁺ added on its negative one) in the cell. What changes is the compound.", "A free film of polar orthorhombic (Pca2₁) Hf0.5Zr0.5O2 with (001) faces, 4 layers of cations thick, at its crystal's own lattice, with 2 × (H2O taken up) on each face of the cell. What changes is what cancels the polarisation's bound charge."], "method": "Plane-wave PAW DFT in VASP 6.6.1, with static nuclei and a 600 eV cutoff, on a neutral periodic film of Zr4Hf4O20H8 with 14 Å of vacuum and a dipole correction. It was cut from the crystal's r²SCAN+rVV10 structure (indexed on a cell of 5.249, 5.038 and 5.061 Å at 90.0°, 90.0° and 90.0°), with a face of 5.038 × 5.249 Å at 90.0°. Hf and Zr fill alternate planes, which cross the film. Energies are on a 2×2 k-mesh that is shifted off Γ. Levels are on a 2×2 one with Γ, which can miss a band's edge, and so are HSE06's energies, as differences from r²SCAN+rVV10's. One-shot HSE06 is HSE06's energy and levels on r²SCAN+rVV10's orbitals, without self-consistency. There is no vibrational energy, substrate or electrode. The learned potential PET-MAD, with an electrostatic term of ours, relaxed 1086 arrangements of a face on 1 cut of the crystal, with the inside held, and then 37 whole films. It also relaxed 7 starts made from the forms that like films take at another thickness or strain, in a smaller cell or in a like compound, or from its own with Hf and Zr exchanged. With steps from PET-MAD, r²SCAN+rVV10 relaxed 3 structures, and this is the lowest that keeps the phase. The others ended +0.04 and +0.15 eV from it. No larger cell was searched, and no other phase unless this film or a like one fell into it. Every atom was free, with no symmetry. The other functionals' values are single points on that structure and on its crystal's. By our own marks, a film keeps its phase if at most a twentieth of its middle layers' bonds break, as few are new, and as vectors they lie within 0.35 Å of the crystal's on average. A bond that moves by over 1.2 Å counts as broken.", "known_errors": ["We have no measured energy for this sort of ending.", "The crystals' ionisation energies in HSE06, one-shot or self-consistent, against 9 from photoemission on oxides and GaN: 7% off on average (our mark is 10%), and 3 are too large in size; the changes between them are 71% off (mark 50%), and 24 of 27 go the right way. This missed our marks.", "A search with twice the effort, from another seed, found a lower form, by over 0.02 J/m², in 3 of 34 films with an ending or moved ions that keep their phase. The largest gain was 0.09 J/m², or 8% of their mean surface energy.", "The records give the forms so found, but a film with no such start may have missed as much.", "With hydrogen on the faces, the levels depend on which of several nearly tied arrangements is lowest. In 33 of our first 94 watered films with several forms, those within 0.1 eV of each other differed by over 0.5 eV in the vacuum's step, and by up to 1.9 eV, or 30% of an ionisation energy.", "In PBEsol, Quantum ESPRESSO's energies for each area differ from VASP's by 1.1% on average, in 82 of our bare films.", "On average over the 306 of our bare Hf0.5Zr0.5O2 films that had both, one-shot HSE06 differs from self-consistent HSE06 by 0.2% in the energy for each area, +0.05 eV (+0.6%) in the ionisation energy and +0.13 eV (+2.4%) in the gap."], "doubts": ["Some of these results are doubtful; see the notes after them."], "thickness_at_the_crystal's_density_nm": 1.01, "r²SCAN+rVV10_phase": "Of the 42 bonds that its middle has as cut, it has broken 0, and it has made 0 new. As vectors they lie 0.06 Å from the crystal's. The coordination there is 6.7. So it keeps its phase.", "energies": {"about": "The film's energy over that of its crystal and the gases, for the area of its two faces, so it's their mean. The cell takes up 4 H2O, as free molecules at 0 K.", "surface_energy_J_per_m2": {"r²SCAN+rVV10": -0.194, "r²SCAN": -0.233, "PBEsol": -0.293, "LDA": -0.616, "one-shot HSE06": -0.104, "HSE06": -0.109}, "the_compound's_usual_phase": "monoclinic (P2₁/c)", "the_film's_energy_over_that_phase's_crystal_and_the_gases_meV_per_cation": {"r²SCAN+rVV10": -40.5, "r²SCAN": -40.7, "PBEsol": -65.0, "LDA": -210.3, "one-shot HSE06": 23.7, "HSE06": 22.1}, "its_own_crystal's_part_of_that_meV_per_cation": {"r²SCAN+rVV10": 39.3, "r²SCAN": 55.3, "PBEsol": 55.8, "LDA": 43.9, "one-shot HSE06": 66.7, "HSE06": 67.1}, "coverage": "7.56 × (H2O taken up) per nm²", "energy_of_the_change_from_the_bare_film_eV": {"for": "the whole cell", "r²SCAN+rVV10": -6.556, "r²SCAN": -5.746, "PBEsol": -5.772, "LDA": -7.854, "one-shot HSE06": -4.83, "HSE06": -4.839, "methods_agree_on_the_sign": "yes"}}, "r²SCAN+rVV10_stress": {"about": "The film's stress beyond its crystal's, as the mean of its two faces. It's positive where a face would shrink, and x is along the cell's first axis.", "surface_stress_N_per_m": {"xx": 0.1, "yy": -1.32, "xy": 1.01}}, "r²SCAN+rVV10_polarisation": {"the_crystal's_bound_charge_by_formal_charges": "0.91 e on each face of the cell (55 μC/cm²), positive on the bottom", "opposite_charge_of_the_moved_ions_e": 1, "cations'_mean_shift_against_the_anions_along_x_y_and_the_normal_A": {"in_the_crystal": [0.0, 0.0, -0.289], "in_the_film's_middle": [0.006, 0.007, -0.307]}, "about_that_shift": "The film's is the crystal's, plus the mean change in each middle cation's offset from the centre of the 8 anions that are its nearest in the unstrained crystal.", "that_shift_in_the_middle_along_the_crystal's_as_percent_of_it": 106}, "levels_eV": {"the_top's_vacuum_over_the_bottom's": {"r²SCAN+rVV10": -0.41, "r²SCAN": -0.41, "PBEsol": -0.38, "LDA": -0.38, "HSE06": -0.49}, "about_the_edges": "Against the vacuum beside each face. The film's own edges are its last filled and first empty levels, wherever in the film they lie. The crystal's edges are those of the bulk, placed by the mean potential at the middle layers' cations, so they leave out surface states and confinement.", "the_film's_own_edges": {"r²SCAN+rVV10": {"top": {"ionisation_energy": 5.6, "electron_affinity": 1.0}, "bottom": {"ionisation_energy": 6.02, "electron_affinity": 1.42}, "gap": 4.6}, "one-shot HSE06": {"top": {"ionisation_energy": 6.36, "electron_affinity": 0.58}, "bottom": {"ionisation_energy": 6.78, "electron_affinity": 1.0}, "gap": 5.78}, "HSE06": {"top": {"ionisation_energy": 6.27, "electron_affinity": 0.68}, "bottom": {"ionisation_energy": 6.76, "electron_affinity": 1.17}, "gap": 5.59}}, "the_crystal's_edges": {"r²SCAN+rVV10": {"top": {"ionisation_energy": 5.66, "electron_affinity": 1.08}, "bottom": {"ionisation_energy": 6.08, "electron_affinity": 1.49}, "gap": 4.58}, "one-shot HSE06": {"top": {"ionisation_energy": 6.41, "electron_affinity": 0.58}, "bottom": {"ionisation_energy": 6.83, "electron_affinity": 1.0}, "gap": 5.83}, "HSE06": {"top": {"ionisation_energy": 6.34, "electron_affinity": 0.62}, "bottom": {"ionisation_energy": 6.84, "electron_affinity": 1.11}, "gap": 5.73}}}, "r²SCAN+rVV10_structure": {"about": "Coordinations are Hoppe's effective ones, with their weighted bond lengths. An anion's charge is Bader's, with its hydrogens'. A face's anions are those down to 1.2 Å under its outer layer of cations.", "space_group_within_0.05_A": "P1", "its_cut_leaves_two_like_faces": false, "the_crystal": {"coordination": 6.8, "bond_A": 2.139, "bader_charge_e": 2.67, "anions": ["4 O on 3 cations at 2.11 Å, -1.33 e", "4 O on 4 cations at 2.18 Å, -1.34 e"]}, "layers_of_cations_from_the_top": {"coordination": [6.8, 6.7, 6.8, 6.7], "bond_A": [2.138, 2.141, 2.141, 2.137], "bader_charge_e": [2.68, 2.67, 2.67, 2.68]}, "spacings_between_them_A": [2.517, 2.526, 2.525], "their_changes_from_the_crystal's_percent": [-0.5, -0.2, -0.2], "each_face's_anions_and_any_foreign_ones_inside": {"top": ["2 O on 3 cations at 2.10 Å, -1.31 e", "1 O on 4 cations at 2.19 Å, -1.34 e", "1 OH on 1 cation at 2.14 Å, -0.69 e", "2 OH on 2 cations at 2.19 Å, -0.69 e", "1 OH2 on 1 cation at 2.28 Å, -0.02 e"], "bottom": ["1 O on 2 cations at 2.02 Å, -1.30 e", "3 OH on 2 cations at 2.17 Å, -0.68 e"]}, "cell_A": [[5.038, 0.0, 0.0], [-0.002, 5.249, 0.0], [0.0, 0.0, 26.2]], "fractional_positions": {"H": "0.9277 0.1472 0.7336; 0.4660 0.3030 0.7217; 0.9840 0.7499 0.7169; 0.8242 0.4966 0.7024; 0.3043 0.9430 0.6987; 0.7976 0.9941 0.3104; 0.2860 0.3944 0.3029; 0.5204 0.7479 0.2664", "O": "0.0057 0.5617 0.7095; 0.9771 0.0386 0.7057; 0.5395 0.3373 0.6886; 0.4494 0.8362 0.6859; 0.9273 0.3580 0.6129; 0.0512 0.8540 0.6101; 0.4492 0.2329 0.5936; 0.5388 0.7355 0.5923; 0.9268 0.1295 0.5173; 0.0761 0.6288 0.5171; 0.4588 0.2638 0.4960; 0.5406 0.7667 0.4950; 0.0809 0.8783 0.4234; 0.9190 0.3721 0.4228; 0.4596 0.2320 0.3989; 0.5478 0.7405 0.3970; 0.0800 0.6268 0.3326; 0.9173 0.1190 0.3270; 0.4288 0.2663 0.3024; 0.5688 0.7763 0.3015", "Hf": "0.7264 0.0342 0.6397; 0.2647 0.9665 0.5428; 0.7331 0.0338 0.4473; 0.2743 0.9574 0.3506", "Zr": "0.2634 0.5376 0.6381; 0.7360 0.4687 0.5429; 0.2659 0.5317 0.4456; 0.7326 0.4656 0.3495"}}, "notes_on_the_results": {"doubts": ["The bare film leaves this phase, so the energy of the change from it includes that, and is only rough. "]}, "run_times": ["a crystal's r²SCAN+rVV10 relaxation in VASP, with steps from PET-MAD, 2 runs (12 atoms): 219 to 255 s each on 16 vCPUs (AMD EPYC).", "a search of the faces with the learned potential PET-MAD, 5 runs (24 to 36 atoms): 175 to 588 s each on 16 vCPUs (AMD EPYC, Intel Xeon).", "a film's r²SCAN+rVV10 relaxation in VASP, with steps from PET-MAD, 11 runs (24 to 36 atoms): 247 to 2,209 s each on 16 vCPUs (AMD EPYC, Intel Xeon).", "relaxations with the learned potential PET-MAD, 4 runs (24 to 36 atoms): 21 to 53 s each on 8 vCPUs (AMD EPYC, Intel Xeon).", "a film's single points in VASP, in r²SCAN+rVV10, r²SCAN, PBEsol and the LDA, with Bader's charges by critic2, 2 runs (24 to 36 atoms): 249 to 303 s each on 16 vCPUs (AMD EPYC, Intel Xeon).", "a film's one-shot HSE06 single point in VASP, after one in r²SCAN+rVV10, 2 runs (24 to 36 atoms): 152 to 193 s each on 16 vCPUs (AMD EPYC).", "a film's HSE06 single point in VASP, after one in r²SCAN+rVV10, 2 runs (24 to 36 atoms): 1,596 to 1,801 s each on 16 vCPUs (AMD EPYC).", "a crystal's single points in VASP, in r²SCAN+rVV10, r²SCAN, PBEsol and the LDA, with Bader's charges by critic2 (12 atoms): 192 s on 8 vCPUs (AMD EPYC).", "a crystal's one-shot HSE06 single point in VASP, after one in r²SCAN+rVV10, 3 runs (12 atoms): 125 to 210 s each on 8 vCPUs (AMD EPYC).", "a crystal's HSE06 single point in VASP, after one in r²SCAN+rVV10 (12 atoms): 576 s on 16 vCPUs (Intel Xeon).", "a crystal's single points in VASP, in r²SCAN+rVV10, r²SCAN, PBEsol and the LDA, with Bader's charges by critic2, 2 runs (12 atoms): 215 to 322 s each on 16 vCPUs (AMD EPYC).", "a crystal's HSE06 single point in VASP, after one in r²SCAN+rVV10, 2 runs (12 atoms): 929 to 1,308 s each on 32 vCPUs (AMD EPYC).", "a molecule's r²SCAN+rVV10 relaxation in VASP, and its single points in the other functionals (3 atoms): 457 s on 16 vCPUs (AMD EPYC)."]}